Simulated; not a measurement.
{"formula": "MnFeP4O12", "space_group": "C2/c", "property": "electric field gradients and quadrupole couplings", "method": {"name": "r²SCAN+U (U = 1.7 eV on Mn and 2.5 eV on Fe)", "program": "dft", "known_error": "In our tests on 74 crystals, none a known magnet or with a U, 83 quadrupole couplings lay typically 10% from the measured ones, but small ones can be far off, and in four salts with nearly degenerate d orbitals Fe's Mössbauer splittings were mostly 1.6 to 3 times too large."}, "notes": ["The gradients are for atoms at rest. Vzz is the tensor's principal value of largest size. A coupling is the size of eQVzz/h, for the isotope's tabulated quadrupole moment Q (Stone, IAEA, INDC(NDS)-0833, 2021). A site's number counts its element's sites in the structure's order.", "The gradients are those of the magnetic state, whose order, uneven filling of the orbitals or slight distortion can give a site a gradient or an asymmetry that the structure's symmetry forbids. Where it makes a site's atoms differ, the largest is given. An NQR line leaves out the hyperfine field of that order, which would split it.", "The remaining notes are on the crystal's structure and ground state.", "In our tests on oxides, the gap in r²SCAN with a U missed measured ones by 0.5 eV on average, and was about as often too wide as too narrow.", "r²SCAN+U can choose the wrong magnetic order, or give one to a crystal that really has none."], "caution": "The crystal's structure or ground state is in some doubt; see the notes after the results.", "values": {"sites": {"Mn": {"Vzz_1e21_V_per_m2": 1.95, "asymmetry": 0.6, "Vzz_axis": "towards a neighbouring O", "isotope": "55Mn", "quadrupole_coupling_size_MHz": 15.6, "highest_NQR_line_MHz": 4.41}, "Fe": {"Vzz_1e21_V_per_m2": 16.8, "asymmetry": 0.1}, "P1": {"Vzz_1e21_V_per_m2": -7.35, "asymmetry": 0.56}, "P2": {"Vzz_1e21_V_per_m2": -6.76, "asymmetry": 0.72}, "O1": {"Vzz_1e21_V_per_m2": 9.26, "asymmetry": 0.13, "isotope": "17O", "quadrupole_coupling_size_MHz": 5.74, "highest_NQR_line_MHz": 1.71}, "O2": {"Vzz_1e21_V_per_m2": 8.6, "asymmetry": 0.41, "isotope": "17O", "quadrupole_coupling_size_MHz": 5.32, "highest_NQR_line_MHz": 1.55}, "O3": {"Vzz_1e21_V_per_m2": 14.0, "asymmetry": 0.28, "isotope": "17O", "quadrupole_coupling_size_MHz": 8.64, "highest_NQR_line_MHz": 2.55}, "O4": {"Vzz_1e21_V_per_m2": 13.9, "asymmetry": 0.28, "isotope": "17O", "quadrupole_coupling_size_MHz": 8.62, "highest_NQR_line_MHz": 2.55}, "O5": {"Vzz_1e21_V_per_m2": 9.09, "asymmetry": 0.41, "isotope": "17O", "quadrupole_coupling_size_MHz": 5.63, "highest_NQR_line_MHz": 1.64}, "O6": {"Vzz_1e21_V_per_m2": 9.77, "asymmetry": 0.08, "isotope": "17O", "quadrupole_coupling_size_MHz": 6.05, "highest_NQR_line_MHz": 1.81}}}, "structure": {"cell": {"a": 12.066, "b": 8.459, "c": 10.008, "beta": 119.17}, "sites": [["Mn", "4e", 0, 0.5479, 0.25], ["Fe", "4c", 0.25, 0.25, 0], ["P", "8f", 0.0086, 0.232, 0.476], ["P", "8f", 0.194, 0.0043, 0.6977], ["O", "8f", 0.0393, 0.3722, 0.4135], ["O", "8f", 0.0471, 0.2538, 0.9193], ["O", "8f", 0.0826, 0.1183, 0.163], ["O", "8f", 0.1342, 0.1271, 0.5594], ["O", "8f", 0.2031, 0.4207, 0.8183], ["O", "8f", 0.2285, 0.0808, 0.8453]], "relaxed_in": "r²SCAN+U (U = 1.7 eV on Mn and 2.5 eV on Fe)", "starting_structure": "a guess, made by putting other elements into another crystal's structure, and relaxing or resizing it with learned potentials"}, "ground_state": {"method": "r²SCAN+U", "program": "dft", "energy_above_hull_meV_per_atom": 0, "magnetic_order": "antiferromagnetic"}, "notes_on_the_results": {"notes": ["By Löwdin's projections, Mn's d orbitals hold 5.18 electrons, and dxy + dx²−y² − (dxz + dyz)/2 − dz² is +0.01, with z along the axis of Vzz. These counts move charge from anions to cations, so they compare only between sites with like neighbours, and to about 0.03 electron. A positive imbalance makes Vzz more positive, but uneven p orbitals, which aren't counted, often outweigh it.", "The remaining notes are on the crystal's structure and ground state.", "The electrons with a U may settle in several states, and this is the lowest that a search found in this cell."]}, "run_times": {"this_property": ["r²SCAN+U single point with electric field gradients (72 atoms, 48 k-points, spin-polarised): 3.1 min on 16 vCPUs (AMD EPYC).", "r²SCAN+U single point (72 atoms, 48 k-points, spin-polarised): 3.1 min on 16 vCPUs (AMD EPYC).", "Together these used 1.7 vCPU-hours."]}}